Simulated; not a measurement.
{"material": "ZnO with Cd on 25% of the cation sites, as a (0001) film at -2% biaxial strain", "series": ["ZnO with 12 X on cation sites, in a cell of 48 formula units, as a film at -2% strain: the element X changes", "ZnO with n Cd on cation sites, in a cell of 48 formula units, as a film at -2% strain: the number n changes", "ZnO with 12 Cd on cation sites, in a cell of 48 formula units, as a film: the strain changes"], "method": "Plane-wave PAW DFT in our DFT code, with static nuclei, in a neutral periodic cell of 48 formula units, Zn36Cd12O48. Structures were searched with the learned potential PET-MAD, which also proposed the steps, and relaxed on r²SCAN+rVV10's forces at the k-point (¼, ¼, ¼). Values in r²SCAN, PBEsol and LDA are each relaxed again in that functional, on its own lattice, and HSE06's are single points on the r²SCAN+rVV10 structures. Energies, gaps and charges are taken on four k-points that include Γ, after a search for lower electronic states, which also tries spin in the main method, and in the others if the gap is narrow. A gap is between the last filled and the first empty level there, a defect's included. The smooth cutoff is centred at 570 eV, or 510 eV in HSE06. The film is a bulk cell with no surfaces, whose plane is held at this strain from the same composition's stress-free wurtzite phase (positive is tensile). Its height is free. The cations are in one fixed quasi-random arrangement. Coordinations are Hoppe's effective ones, with their weighted bond lengths. The dopants' and vacancies' sites aren't searched again in the reversed state, so it can differ in energy. Uniform reversal is a climbing elastic band on which the columns of atoms along c are held in step. The atoms are otherwise free. A barrier is its top over the starting state. That top wasn't tested for a second unstable direction, so a lower way may lie beside it. The polarisation is half the charge that a reversal moves along c, by Berry phases. Those phases, and the images' and the reversed state's energies, are at (¼, ¼, ¼). The steepest slope is the field along c at which the band's own path would run downhill throughout. Nothing is relaxed in a field, so it only estimates the intrinsic coercive field. Real films switch by nuclei and moving walls, at lower fields. The free path holds no atoms, and its barrier depends on the cell's size. It was searched with PET-MAD, on which its way between the saddles rests. The other methods have only the saddle that is highest in the main one.", "known_errors": ["The checks against measurements give mean differences, for r²SCAN+rVV10 unless another method is named. Our marks were set beforehand. A value's is in brackets, and changes between compositions or stresses have to be within 50% of their size, with 80% going the right way.", "The polarisation, against the remanent one of AlScN, AlBN, AlYN, AlGdN, GaScN and ZnMgO films: 7% off on 15 values (mark 10%); the changes are 37% off; 6 of 6 go the right way. This met our marks.", "The steepest slope of a uniform reversal's energy against its polarisation, in stress-free cells, against alloy films' coercive fields: 4.0 times as large on 9 values (mark 50%). This missed our marks. In clamped AlScN it's 6 times. Films switch by nuclei and moving walls.", "That slope's relative changes, against those of coercive fields: the changes are 39% off; 12 of 14 go the right way. This met our marks.", "Barriers have no measured values. Other dopants weren't checked, nor the effects of vacancies.", "VASP's r²SCAN+rVV10 differs by 1% on 6 barriers (of 228 meV per formula unit on average).", "In undoped crystals, on 24 barriers (of 409 meV per formula unit on average), the differences from the RPA are 3% for r²SCAN+rVV10, 4% for r²SCAN, 8% for PBEsol, 4% for LDA and 2% for HSE06.", "The free path is searched twice, the second time harder, and the lower sound one is kept. ", "Our DFT code warns that the Berry phases' mesh is coarse, but 2×2×4 k-points changed 7 polarisations by 0.2% at most.", "Another quasi-random arrangement of the dopants changed 12 uniform barriers by 4% on average, and 19 meV per formula unit at most."], "starting_state": {"r²SCAN+rVV10": {"a_A": 3.253, "c_A": 5.427, "c_over_a": 1.668, "mean_u": 0.3706, "least_and_most_buckling_of_a_column_A": [0.53, 0.78], "volume_per_cation_site_A3": 24.87, "by_element": {"Zn": {"coordination": 4.0, "bond_A": 1.961, "bader_charge_e": 1.29}, "Cd": {"coordination": 4.0, "bond_A": 2.165, "bader_charge_e": 1.21}, "O": {"coordination": 3.8, "bond_A": 1.992, "bader_charge_e": -1.27}}, "mean_stress_in_the_plane_GPa": -3.6}, "gap_eV": {"r²SCAN+rVV10": 0.72, "HSE06": 1.97}}, "uniform_reversal": {"by the layered hexagonal structure": {"motion": "Each buckled layer flattens, and buckles the other way.", "barrier_meV_per_formula_unit": {"r²SCAN+rVV10": 249.6, "r²SCAN": 298.3, "PBEsol": 301.4, "LDA": 297.7, "HSE06": 364.6}, "polarisation_uC_per_cm2": {"r²SCAN+rVV10": 88.5, "r²SCAN": 87.6, "LDA": 91.5}, "no_polarisation": {"PBEsol": "The gap falls under 0.15 eV on this route."}, "steepest_slope_as_a_field_there_and_back_MV_per_cm": {"r²SCAN+rVV10": [61.0, 61.0]}, "reversed_state's_energy_meV_per_formula_unit": {"r²SCAN+rVV10": 0.9, "r²SCAN": 0.9, "PBEsol": 0.7, "LDA": 0.8}, "no_field": "In r²SCAN and LDA the band takes another way, or is too irregular for one.", "r²SCAN+rVV10": {"anions'_mean_travel_against_the_cations_A": 1.405, "effective_charge_of_an_anion_over_that_travel_e": -1.95, "images": {"charge_switched_uC_per_cm2": [0.0, 0.3, 1.6, 4.1, 7.7, 12.3, 17.6, 24.2, 32.5, 41.9, 53.3, 74.4, 80.6, 92.8, 98.1, 103.8, 112.7, 122.6, 139.7, 149.9, 156.9, 162.4, 167.2, 171.1, 174.1, 176.0, 177.0], "energy_meV_per_formula_unit": [0.0, 1.8, 14.1, 38.3, 72.6, 113.3, 157.2, 198.1, 229.0, 245.4, 250.3, 244.0, 240.7, 240.1, 243.4, 245.7, 248.9, 250.5, 240.7, 212.6, 174.9, 132.9, 90.7, 53.5, 25.2, 7.2, 0.9], "largest_force_left_eV_per_A": 0.07}}, "top": {"r²SCAN+rVV10": {"a_A": 3.253, "c_A": 4.627, "c_over_a": 1.422, "mean_u": 0.542, "least_and_most_buckling_of_a_column_A": [-0.21, -0.15], "volume_per_cation_site_A3": 21.2, "by_element": {"Zn": {"coordination": 4.7, "bond_A": 2.07, "bader_charge_e": 1.3}, "Cd": {"coordination": 5.5, "bond_A": 2.272, "bader_charge_e": 1.25}, "O": {"coordination": 4.7, "bond_A": 2.106, "bader_charge_e": -1.29}}, "mean_stress_in_the_plane_GPa": -4.9}, "gap_eV": {"r²SCAN+rVV10": 0.69, "HSE06": 1.72}}}}, "lowest_free_path_found": {"search": "PET-MAD relaxed 10 paths, towards 1 reversed state. The one that was kept, by its r²SCAN+rVV10 top, began as the route by the layered hexagonal structure, taken by single columns. It has 20 high summits in PET-MAD, of which r²SCAN+rVV10 refined 1.", "barrier_meV_per_formula_unit": {"r²SCAN+rVV10": 70.6, "r²SCAN": 63.6, "PBEsol": 60.9, "LDA": 69.5, "HSE06": 58.4}, "r²SCAN+rVV10": {"barrier_eV_per_cell": 3.39, "barrier_over_the_lowest_uniform_one": 0.28, "columns_at_the_top": {"under a fifth of the way": 14, "on their way": 1, "over four fifths of the way": 9}}, "top": {"r²SCAN+rVV10": {"a_A": 3.253, "c_A": 5.539, "c_over_a": 1.703, "mean_u": 0.4767, "least_and_most_buckling_of_a_column_A": [-0.82, 0.84], "volume_per_cation_site_A3": 25.38, "by_element": {"Zn": {"coordination": 3.9, "bond_A": 1.953, "bader_charge_e": 1.29}, "Cd": {"coordination": 3.9, "bond_A": 2.161, "bader_charge_e": 1.21}, "O": {"coordination": 3.7, "bond_A": 1.984, "bader_charge_e": -1.27}}, "mean_stress_in_the_plane_GPa": -4.8}, "gap_eV": {"r²SCAN+rVV10": 0.71, "HSE06": 1.97}}}, "changes": {"from": "ZnO with Cd on 25% of the cation sites, as a (0001) film at 0% biaxial strain", "the barrier to uniform reversal by the layered hexagonal structure, in meV per formula unit": {"r²SCAN+rVV10": 32.3, "r²SCAN": 71.6, "PBEsol": 75.5, "LDA": 55.8, "HSE06": 79.9, "methods_agree_on_the_sign": "yes"}, "the barrier on the lowest free path found, in meV per formula unit": {"r²SCAN+rVV10": 10.5, "r²SCAN": 9.3, "PBEsol": 8.7, "LDA": 9.9, "HSE06": 7.6, "methods_agree_on_the_sign": "yes"}, "the polarisation that reverses by the layered hexagonal structure, in μC/cm²": {"r²SCAN+rVV10": 9.4, "r²SCAN": 9.0, "LDA": 9.5, "methods_agree_on_the_sign": "yes among these, but there is no value in PBEsol"}}, "r²SCAN+rVV10_structure_at_the_top_by_the_layered_hexagonal_structure": {"cell_A": [[9.759, 0.0, 0.0], [0.0, 11.269, 0.0], [0.0, 0.0, 9.254]], "fractional_positions": {"Zn": "0.0750 0.0221 0.9754; 0.0760 0.2701 0.9641; 0.9050 0.1389 0.2135; 0.2475 0.4005 0.1997; 0.0589 0.0202 0.4426; 0.0972 0.2699 0.4519; 0.9263 0.1540 0.7022; 0.2178 0.4079 0.7232; 0.0589 0.5139 0.9654; 0.9164 0.6468 0.2204; 0.2439 0.9019 0.2100; 0.0629 0.5192 0.4554; 0.0906 0.7705 0.4540; 0.9211 0.6499 0.6994; 0.2152 0.9083 0.7049; 0.2518 0.1498 0.2059; 0.5870 0.3906 0.2048; 0.4394 0.2574 0.4478; 0.4294 0.5245 0.9509; 0.4375 0.7715 0.9422; 0.5833 0.8958 0.2144; 0.4433 0.7578 0.4731; 0.5777 0.8964 0.6996; 0.7529 0.2691 0.9592; 0.5840 0.1432 0.2089; 0.7402 0.0132 0.4532; 0.7581 0.2654 0.4551; 0.6036 0.1468 0.7007; 0.9126 0.3985 0.7046; 0.7542 0.5194 0.9604; 0.7606 0.7684 0.9637; 0.9145 0.8946 0.2136; 0.7445 0.5142 0.4540; 0.7598 0.7677 0.4541; 0.6204 0.6522 0.7102; 0.9083 0.9010 0.7015", "Cd": "0.0855 0.7620 0.9583; 0.4150 0.0224 0.9525; 0.4105 0.2796 0.9597; 0.4074 0.0080 0.4567; 0.2472 0.1517 0.7036; 0.5880 0.3977 0.7075; 0.2545 0.6539 0.2049; 0.4058 0.5081 0.4638; 0.2564 0.6534 0.7108; 0.7520 0.0193 0.9541; 0.9183 0.3874 0.2114; 0.5823 0.6472 0.1994", "O": "0.0673 0.0269 0.2205; 0.1096 0.2759 0.2290; 0.9366 0.1566 0.4673; 0.2084 0.4110 0.4955; 0.0516 0.0241 0.7419; 0.0755 0.2804 0.7322; 0.9232 0.1529 0.9929; 0.2199 0.4057 0.9723; 0.0782 0.5277 0.2243; 0.0801 0.7826 0.2369; 0.9332 0.6514 0.4692; 0.2073 0.9127 0.4771; 0.0612 0.5293 0.7416; 0.0786 0.7813 0.7142; 0.9121 0.6376 0.9960; 0.2364 0.9021 0.9836; 0.4023 0.0247 0.2211; 0.4304 0.2678 0.2263; 0.2673 0.1668 0.4647; 0.5840 0.3847 0.4651; 0.3904 0.9915 0.7201; 0.4455 0.2457 0.7197; 0.2319 0.1513 0.9839; 0.5916 0.4033 0.9862; 0.4111 0.5059 0.2149; 0.4249 0.7854 0.2481; 0.2684 0.6664 0.4765; 0.5894 0.8846 0.4708; 0.3923 0.4958 0.7391; 0.4599 0.7572 0.7134; 0.2943 0.6556 0.9709; 0.5829 0.8819 0.9893; 0.7374 0.0162 0.2334; 0.7474 0.2593 0.2306; 0.6045 0.1429 0.4716; 0.8957 0.4002 0.4855; 0.7263 0.0119 0.7126; 0.7699 0.2600 0.7290; 0.5933 0.1534 0.9832; 0.9031 0.3924 0.9690; 0.7448 0.5158 0.2320; 0.7650 0.7709 0.2292; 0.6113 0.6408 0.4910; 0.8976 0.9025 0.4726; 0.7607 0.5238 0.7282; 0.7764 0.7711 0.7339; 0.6020 0.6433 0.9574; 0.9141 0.8919 0.9873"}}, "run_times": ["one route's r²SCAN+rVV10 relaxations and elastic bands in our DFT code, with starts and steps from PET-MAD (96 atoms): 2,929 s on 8 vCPUs (AMD EPYC 9755).", "a search for paths with PET-MAD, and its r²SCAN+rVV10 saddles in our DFT code, 2 runs (96 atoms): 2,278 to 6,342 s each on 16 vCPUs (AMD EPYC 9755).", "r²SCAN+rVV10 single points in our DFT code, with a search for lower electronic states and Bader charges (96 atoms): 692 s on 8 vCPUs (AMD EPYC 9755).", "the phases, bands and saddle relaxed again in r²SCAN, in our DFT code, with steps from PET-MAD (96 atoms): 1,341 s on 8 vCPUs (AMD EPYC 9755).", "r²SCAN single points in our DFT code, with a search for lower electronic states (96 atoms): 279 s on 8 vCPUs (AMD EPYC 9755).", "the phases, bands and saddle relaxed again in PBEsol, in our DFT code, with steps from PET-MAD (96 atoms): 1,136 s on 8 vCPUs (AMD EPYC 9755).", "PBEsol single points in our DFT code, with a search for lower electronic states (96 atoms): 364 s on 8 vCPUs (AMD EPYC 9755).", "the phases, bands and saddle relaxed again in LDA, in our DFT code, with steps from PET-MAD (96 atoms): 1,107 s on 8 vCPUs (AMD EPYC 9755).", "LDA single points in our DFT code, with a search for lower electronic states (96 atoms): 339 s on 8 vCPUs (AMD EPYC 9755).", "HSE06 single points in our DFT code, with a search for lower electronic states (96 atoms): 77 s on one H100.", "r²SCAN+rVV10 single points in our DFT code, with a search for lower electronic states and Berry phases (96 atoms): 453 s on 8 vCPUs (AMD EPYC 9755).", "r²SCAN single points in our DFT code, with a search for lower electronic states and Berry phases (96 atoms): 554 s on 8 vCPUs (AMD EPYC 9755).", "PBEsol single points in our DFT code, with a search for lower electronic states and Berry phases (96 atoms): 461 s on 8 vCPUs (AMD EPYC 9755).", "LDA single points in our DFT code, with a search for lower electronic states and Berry phases (96 atoms): 337 s on 8 vCPUs (AMD EPYC 9755)."]}